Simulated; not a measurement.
{"formula": "CeZnSi", "space_group": "P-6m2", "property": "Bader charges", "method": {"name": "r²SCAN, with Bader's analysis of the density", "program": "our DFT code", "known_error": "In our tests on over 100 crystals, our DFT code's and VASP's mean charges of an element differed by 0.01 e in the median, and by about 0.3 e at most, in perchlorates, where our DFT code's match a calculation with all the electrons."}, "notes": ["A Bader charge is not an oxidation state: in a salt it's usually smaller, and in an alloy it also counts how the atoms share the space.", "Our own script averages the atoms' charges, and gives any maximum of the density on a bond between two like atoms of a non-metal or metalloid to those atoms.", "Electrons between the atoms, as in an electride, count as an atom's unless the density has a maximum there.", "The remaining notes are on the crystal's structure and ground state.", "r²SCAN leaves the 4f electron of trivalent Ce at the Fermi level, which can make an insulator a metal. A partly filled 4f shell has several states in r²SCAN, and a calculation can end in one that is up to 0.1 eV per atom above the lowest.", "r²SCAN can give a metal moments that are too large, or that the real one lacks, and can choose the wrong order."], "caution": "The crystal's structure or ground state is in some doubt; see the notes after the results.", "structure": {"cell": {"a": 4.169, "c": 4.301}, "sites": [["Ce", "1a", 0, 0, 0], ["Zn", "1d", "1/3", "2/3", 0.5], ["Si", "1f", "2/3", "1/3", 0.5]], "relaxed_in": "r²SCAN", "starting_structure": "a calculated one from the Materials Project"}, "values": {"mean_charges_e": {"Ce": 1.46, "Zn": -0.47, "Si": -0.99}, "mean_basin_volumes_Å3": {"Ce": 22.2, "Zn": 18.7, "Si": 23.8}}, "ground_state": {"method": "r²SCAN", "program": "our DFT code", "energy_above_hull_meV_per_atom": 18, "magnetic_order": "antiferromagnetic", "kind_of_order_is_decided_in_this_method": false}, "notes_on_the_results": {"notes": ["The remaining notes are on the crystal's structure and ground state.", "The crystal lies 18 meV per atom above another structure of this formula, one from our own calculations in space group P6_3/mmc.", "The magnetic order is undecided, since the states that were compared may fill their orbitals differently."]}, "run_times": {"this_property": ["Our DFT code, r²SCAN single point with Bader charges (12 atoms, 360 k-points, spin-polarised): 1.8 min on 16 vCPUs (Intel Xeon)."]}}